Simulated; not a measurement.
{"formula": "K3La2BiS6", "space_group": "C2/m", "property": "spin–orbit splittings at the band edges", "method": {"name": "r²SCAN with spin–orbit coupling", "program": "dft", "known_error": "In our tests on 11 semiconductors with no atom heavier than tellurium, r²SCAN's split-off energies were typically 5% under the measured ones (in Carrier and Wei, arXiv:cond-mat/0403409), while its gaps are usually too narrow, and its spin splittings have had only one test against measurement (Sakano et al., arXiv:1205.3005)."}, "notes": ["The bands, and so the gap, were made self-consistent with spin–orbit coupling, with no atom moved.", "The crystal has an inversion, which with time reversal keeps every level twofold, so no band's spins are split.", "Coordinates of k are in the reciprocal axes of the conventional cell.", "The remaining notes are on the crystal's structure and ground state.", "Without spin–orbit coupling, the gap in r²SCAN+rVV10 of a compound of Pb, Bi or Po can be far wider than the real one, as it is in PbTe and Bi₂Te₃.", "With spin–orbit coupling a gap in r²SCAN+rVV10 is usually too narrow, so it needn't be nearer the real one than the gap without."], "values": {"r²SCAN_gap_without_the_coupling_eV": 3.17, "r²SCAN_gap_with_the_coupling_eV": 2.75, "valence_top_at": "near k = (0.25, 0.02, 0.02)", "conduction_bottom_at": "near k = (0.29, 0.46, −0.25)", "valence_spin_splitting_meV": 0, "valence_spin_splitting_coefficient_α_eV_Å": 0, "conduction_spin_splitting_meV": 0, "conduction_spin_splitting_coefficient_α_eV_Å": 0}, "structure": {"cell": {"a": 7.305, "b": 12.651, "c": 7.673, "beta": 108.49}, "sites": [["K", "2a", 0, 0, 0], ["K", "4g", 0, 0.3346, 0], ["La", "4h", 0, 0.1668, 0.5], ["Bi", "2d", 0, 0.5, 0.5], ["S", "4i", 0.2418, 0, 0.7124], ["S", "8j", 0.2355, 0.3355, 0.7131]], "relaxed_in": "r²SCAN+rVV10", "starting_structure": "a calculated one from the Alexandria database"}, "ground_state": {"method": "r²SCAN+rVV10", "program": "dft", "energy_above_hull_meV_per_atom": 0, "magnetic_order": "none"}, "notes_on_the_results": {"notes": ["Without the coupling, neither edge is a threefold level that lies clear of the other bands, so no split-off energy is given."]}, "run_times": {"this_property": ["r²SCAN single point, 2 runs (12 atoms): 7 s (30 k-points) and 22 s (5×5×5 k-mesh) on 4 vCPUs.", "r²SCAN single point with band energies (12 atoms, 30 k-points, bands at 78 k-points): 7 s on 16 vCPUs (AMD EPYC).", "r²SCAN single point with band energies, 2 runs (12 atoms, 30 k-points): 14 s (bands at 41 k-points) and 18 s (bands at 34 k-points) on 4 vCPUs.", "r²SCAN+SOC single point with band energies (12 atoms, 30 k-points, with a search for the band edges over many further k-points): 31 s on 16 vCPUs (Intel Xeon).", "Together these used 14 vCPU-minutes."]}}